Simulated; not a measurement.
{"molecule": "BH2(iPr)", "what": "How isopropylborane ionises, takes up an electron and breaks into ions, in the gas", "formula": "C3H9B", "ligands": {"iPr": "isopropyl"}, "about": "Each species is calculated as one molecule in vacuum, in its lowest form found. Molecules are chosen to fill series, and some have never been made.", "series": ["The ions of MH2(iPr), in the gas", "The ions of B(iPr)X2, in the gas", "The ions of BH2X, in the gas", "The ions of BH₃₋ₙ(iPr)ₙ, in the gas", "Ions by the loss of H from MH2(iPr), in the gas", "Ions by the loss of X from B(iPr)X2, in the gas", "Ions by the loss of H from BH2X, in the gas", "Ions by the loss of H from BH₃₋ₙ(iPr)ₙ, in the gas", "Ions by the loss of iPr from MH2(iPr), in the gas", "Ions by the loss of iPr from B(iPr)X2, in the gas", "Ions by the loss of X from BH2X, in the gas", "Ions by the loss of iPr from BH₃₋ₙ(iPr)ₙ, in the gas"], "method": {"program": "PySCF 2.15.1, with density fitting. Our own code converges most of its orbitals, by direct minimisation, moves the atoms, and does some of its sums in a faster order.", "structures": "Relaxed in ωB97X-D3(BJ) and def2-TZVP (def2-SVP on C and H past 12 atoms), with core potentials beyond Kr, and with diffuse s and p functions for an anion. Differences of its forces gave the harmonic vibrations. Hirshfeld's charges and spins rest on spherical, spin-restricted Hartree–Fock atoms in their ground configurations, with fractional fillings.", "search": "A neutral's shapes, conformers and spins were searched with the learned potential OrbMol-v2, and then with DFT. Each ion was relaxed in its likely spins, first in def2-SVP, from the neutral's structure, from forms that the potential proposed and, with up to 8 atoms, from stretched and bent ones. It's the lowest form that any start reached, even if its bonds changed. Other isomers weren't searched for, and may lie lower. For BH2(iPr)⁺, a low form with other bonds that the search had passed over was then tried in ωB97M-V. Whatever its spin, such a further form is given only if, with the shared terms, it's over 0.05 eV below the first in ωB97M-V, and below it in another functional too.", "energies": "Differences of single points on those structures, with all electrons and scalar relativity (X2C), in x2c-TZVPPall with diffuse s, p and d functions (on H, x2c-TZVPall with a diffuse s). Each electronic state is the lowest found in ωB97X-D3(BJ), and the other methods start from it. Open shells are unrestricted, and so is a singlet where that was found to lower it. The main method is ωB97M-V, whose VV10 term is added after convergence, and B2GP-PLYP is a double hybrid. Each species has the spin that is lowest in ωB97M-V, unless all three other functionals put another lower. PBE0, and r²SCAN more so, tend to spread a hole or an extra electron too widely, which makes such ions too stable. An anion counts only if it holds its electron, in ωB97M-V and at its own structure, since the energy of one that doesn't depends on the basis.", "CCSD(T)": "On BHandHLYP's determinant of the same state, in x2c-QZVPPall with diffuse s to f functions (on H, x2c-TZVPPall with diffuse s and p). The empty orbitals are cut to the natural ones with fillings over about 10⁻⁴, and MP2 adds the rest. The valence is correlated, with the outer core of groups 1 to 12 and the filled d shell of groups 13 and 14. It isn't extrapolated to a complete basis.", "shared_terms": "Every method's value includes the same spin–orbit shift, from two-component X2C with Boettger's screening, in a split-valence basis, with 30% exact and 70% non-collinear Slater exchange, whose spin part is scaled where a transition metal's spin would otherwise change. In tests that scaling itself lowered a state by up to 0.14 eV (2% of an ionisation energy), and which states had it isn't recorded. The shift can also miss much of a degenerate level's lowering, which matters most in small radicals of heavy metals. Adiabatic values and thresholds are for 0 K, with the same unscaled zero-point energies. Vertical ones have none. An affinity is positive where the anion lies below the neutral.", "neutrals_whose_search_was_refined_in_PBE0-D3(BJ)_in_dft": ["BH2(iPr)", "BH2", "iPr"]}, "checks_against_measurements": ["On 58 measured vertical ionisation energies of main-group molecules (all closed-shell, and mostly halides, hydrides and organics), ωB97M-V is off by a mean of 0.14 eV (1.3%), which passes the limit of 3% that was set beforehand, as do its trends. Its mean signed error is -0.7%, and its largest is 0.64 eV. Its differences between related molecules are 8% off, and 123 of the 123 that are clearly not zero have the right sign. The other methods' mean errors are PBE0-D3(BJ) 2.6% on 58, r²SCAN-D4 3.9% on 58, B2GP-PLYP-D3(BJ) 1.5% on 58, CCSD(T) 0.8% on 57.", "On 34 measured adiabatic ionisation energies of main-group molecules (mostly small hydrides, halides and alkyls, and none of Ga, In, Sn or Zn), ωB97M-V is off by a mean of 0.16 eV (1.6%), which passes the limit of 3% that was set beforehand, as do its trends. Its mean signed error is -1.5%, and its largest is 0.49 eV. Its differences between related molecules are 6% off, and 62 of the 63 that are clearly not zero have the right sign. The other methods' mean errors are PBE0-D3(BJ) 2.0% on 52, r²SCAN-D4 2.6% on 52, B2GP-PLYP-D3(BJ) 1.4% on 52, CCSD(T) 0.7% on 52. Cases that ωB97M-V was probably fitted to don't count for it.", "On 16 measured thresholds of dissociative ionisation (of halomethanes, three hydrides and three carbonyls), ωB97M-V is off by a mean of 0.25 eV (2.1%), which passes the limit of 3% that was set beforehand, as do its trends. It had no case like this one, so this counts as unchecked.", "Vertical affinities and the other thresholds have no check of their own."], "check_of_the_search": "120 of these molecules, of up to 25 atoms, were drawn at random and calculated again from other starts, with twice the search. Of 63 main-group ones, 59 kept their ionisation energies and adiabatic affinity within 0.05 eV (about 0.5% of an ionisation energy), and in 1 a value changed by over 0.2 eV or only one search found the ion. Of 57 with a transition metal, 54 kept their ionisation energies and adiabatic affinity within 0.05 eV (about 0.5% of an ionisation energy), and in none a value changed by over 0.2 eV or only one search found the ion.", "check_in_a_second_code": "Psi4 1.11 repeated ωB97M-V's single points for 56 small molecules drawn at random, from its own first guess and with no search for the electronic state. Of 99 adiabatic ionisation energies and affinities, 88 agree within 0.02 eV (about 0.2% of an ionisation energy, or 1% of an affinity), and 9 differ by over 0.1 eV. In 8 of those Psi4's total energies are the higher, as they would be if it stopped in a higher state. The median difference is 0.3 meV. ", "doubts": ["Some of these results are doubtful; see the notes after them."], "ionisation": {"vertical_ionisation_energy": {"eV": {"ωB97M-V": 10.72, "PBE0-D3(BJ)": 10.48, "r²SCAN-D4": 10.31, "B2GP-PLYP-D3(BJ)": 10.73, "CCSD(T)": 10.89}, "agreement": "They agree on its sign, and span 0.58 eV (5% of ωB97M-V's).", "of_which_eV": {"spin–orbit": 0.0}}, "adiabatic_ionisation_energy": {"eV": {"ωB97M-V": 9.51, "PBE0-D3(BJ)": 9.27, "r²SCAN-D4": 9.17, "B2GP-PLYP-D3(BJ)": 9.53, "CCSD(T)": 9.62}, "agreement": "They agree on its sign, and span 0.45 eV (5% of ωB97M-V's).", "of_which_eV": {"zero-point": -0.05, "spin–orbit": 0.0}}, "the_ion's_relaxation_from_the_neutral's_structure_in_ωB97M-V_eV": -1.17, "the_orbital_that_is_emptied_in_ωB97M-V": {"percent_on": {"C 2p": 48, "H 1s": 30, "B 2p": 17}, "rms_radius_Å": 1.7, "without_that_electron_it_is_a": "doublet"}}, "attachment": {"notes": ["At the neutral's structure, BH2(iPr)⁻ isn't bound in these calculations, so no vertical affinity is given.", "No form of BH2(iPr)⁻ was found that holds its electron and lies less than 1 eV above BH2(iPr), in ωB97X-D3(BJ) and without zero-point energy."]}, "breaking": {"a_threshold_is": "The least energy that an electron has to bring, for two parts at rest in their lowest forms. An ion can appear later than that, since no barrier or rate of breaking is calculated, and attachment happens only at the molecule's resonances, which aren't calculated either. A negative threshold means that the step gives out energy. To break a bond into neutrals or an ion pair, an electron usually has to excite the molecule first, which can take several eV more than the energy given. Only the breaks that are listed were calculated, and another, such as one within a ligand or the loss of H2 or HX, may need less.", "breaks": [{"parts": [{"species": "BH(iPr)", "name": "hydrido(isopropyl)boron", "spins": {"BH(iPr)": "doublet", "BH(iPr)⁺": "singlet", "BH(iPr)⁻": "singlet"}, "in_ωB97M-V_eV": {"adiabatic ionisation energy, to BH(iPr)⁺ (rearranged)": 6.47, "adiabatic electron affinity": 0.22}, "notes": ["BH(iPr)⁺ has 1 new B–C contact at a bonding distance (1.75 Å)."]}, {"species": "H", "name": "hydrogen atom", "spins": {"H": "doublet", "H⁺": "singlet", "H⁻": "singlet"}, "in_ωB97M-V_eV": {"adiabatic ionisation energy": 13.45, "adiabatic electron affinity": 0.76}}], "thresholds": [{"bond dissociation energy at 0 K": "BH2(iPr) → BH(iPr) + H", "eV": {"ωB97M-V": 4.49, "PBE0-D3(BJ)": 4.26, "r²SCAN-D4": 4.23, "B2GP-PLYP-D3(BJ)": 4.36, "CCSD(T)": 4.44}, "agreement": "They agree on its sign, and span 0.26 eV (6% of ωB97M-V's).", "of_which_eV": {"zero-point": -0.3, "spin–orbit": 0.0}}, {"dissociative ionisation": "e⁻ + BH2(iPr) → BH(iPr)⁺ (rearranged) + H + 2 e⁻", "eV": {"ωB97M-V": 10.96, "PBE0-D3(BJ)": 10.88, "r²SCAN-D4": 10.87, "B2GP-PLYP-D3(BJ)": 10.98, "CCSD(T)": 11.12}, "agreement": "They agree on its sign, and span 0.25 eV (2% of ωB97M-V's).", "of_which_eV": {"zero-point": -0.29, "spin–orbit": 0.0}, "dissociation_energy_of_BH2(iPr)⁺_into_these_in_ωB97M-V_eV": 1.45}, {"dissociative ionisation": "e⁻ + BH2(iPr) → BH(iPr) + H⁺ + 2 e⁻", "eV": {"ωB97M-V": 17.94, "PBE0-D3(BJ)": 17.9, "r²SCAN-D4": 17.84, "B2GP-PLYP-D3(BJ)": 17.94, "CCSD(T)": 18.04}, "agreement": "They agree on its sign, and span 0.20 eV (1% of ωB97M-V's).", "of_which_eV": {"zero-point": -0.3, "spin–orbit": 0.0}, "dissociation_energy_of_BH2(iPr)⁺_into_these_in_ωB97M-V_eV": 8.43}, {"dissociative attachment": "e⁻ + BH2(iPr) → BH(iPr)⁻ + H", "eV": {"ωB97M-V": 4.26, "PBE0-D3(BJ)": 4.23, "r²SCAN-D4": 4.08, "B2GP-PLYP-D3(BJ)": 4.31, "CCSD(T)": 4.19}, "agreement": "They agree on its sign, and span 0.23 eV (5% of ωB97M-V's).", "of_which_eV": {"zero-point": -0.36, "spin–orbit": 0.0}}, {"dissociative attachment": "e⁻ + BH2(iPr) → BH(iPr) + H⁻", "eV": {"ωB97M-V": 3.72, "PBE0-D3(BJ)": 3.68, "r²SCAN-D4": 3.56, "B2GP-PLYP-D3(BJ)": 3.85, "CCSD(T)": 3.72}, "agreement": "They agree on its sign, and span 0.29 eV (8% of ωB97M-V's).", "of_which_eV": {"zero-point": -0.3, "spin–orbit": 0.0}}, {"ion pair": "e⁻ + BH2(iPr) → BH(iPr)⁺ (rearranged) + H⁻ + e⁻", "eV": {"ωB97M-V": 10.19, "PBE0-D3(BJ)": 10.3, "r²SCAN-D4": 10.19, "B2GP-PLYP-D3(BJ)": 10.47, "CCSD(T)": 10.4}, "agreement": "They agree on its sign, and span 0.28 eV (3% of ωB97M-V's).", "of_which_eV": {"zero-point": -0.29, "spin–orbit": 0.0}}]}, {"parts": [{"species": "BH2", "name": "boron dihydride", "spins": {"BH2": "doublet", "BH2⁺": "singlet", "BH2⁻": "triplet"}, "in_ωB97M-V_eV": {"adiabatic ionisation energy": 8.16, "adiabatic electron affinity": 0.27}}, {"species": "iPr", "name": "isopropyl radical", "spins": {"iPr": "doublet", "iPr⁺": "singlet", "iPr⁻": "singlet"}, "in_ωB97M-V_eV": {"adiabatic ionisation energy": 7.24, "adiabatic electron affinity": -0.29}}], "thresholds": [{"bond dissociation energy at 0 K": "BH2(iPr) → BH2 + iPr", "eV": {"ωB97M-V": 4.22, "PBE0-D3(BJ)": 4.03, "r²SCAN-D4": 3.82, "B2GP-PLYP-D3(BJ)": 4.06, "CCSD(T)": 4.17}, "agreement": "They agree on its sign, and span 0.40 eV (9% of ωB97M-V's).", "of_which_eV": {"zero-point": -0.29, "spin–orbit": 0.0}}, {"dissociative ionisation": "e⁻ + BH2(iPr) → BH2⁺ + iPr + 2 e⁻", "eV": {"ωB97M-V": 12.38, "PBE0-D3(BJ)": 12.45, "r²SCAN-D4": 12.36, "B2GP-PLYP-D3(BJ)": 12.27, "CCSD(T)": 12.39}, "agreement": "They agree on its sign, and span 0.18 eV (1% of ωB97M-V's).", "of_which_eV": {"zero-point": -0.21, "spin–orbit": 0.0}, "dissociation_energy_of_BH2(iPr)⁺_into_these_in_ωB97M-V_eV": 2.88}, {"dissociative ionisation": "e⁻ + BH2(iPr) → BH2 + iPr⁺ + 2 e⁻", "eV": {"ωB97M-V": 11.46, "PBE0-D3(BJ)": 11.4, "r²SCAN-D4": 11.24, "B2GP-PLYP-D3(BJ)": 11.4, "CCSD(T)": 11.59}, "agreement": "They agree on its sign, and span 0.35 eV (3% of ωB97M-V's).", "of_which_eV": {"zero-point": -0.28, "spin–orbit": 0.0}, "dissociation_energy_of_BH2(iPr)⁺_into_these_in_ωB97M-V_eV": 1.96}, {"dissociative attachment": "e⁻ + BH2(iPr) → BH2⁻ + iPr", "eV": {"ωB97M-V": 3.95, "PBE0-D3(BJ)": 3.62, "r²SCAN-D4": 3.33, "B2GP-PLYP-D3(BJ)": 3.92, "CCSD(T)": 3.92}, "agreement": "They agree on its sign, and span 0.62 eV (16% of ωB97M-V's).", "of_which_eV": {"zero-point": -0.32, "spin–orbit": 0.0}}, {"dissociative attachment": "e⁻ + BH2(iPr) → BH2 + iPr⁻", "eV": {"ωB97M-V": 4.51, "PBE0-D3(BJ)": 4.43, "r²SCAN-D4": 4.24, "B2GP-PLYP-D3(BJ)": 4.41, "CCSD(T)": 4.4}, "agreement": "They agree on its sign, and span 0.27 eV (6% of ωB97M-V's).", "of_which_eV": {"zero-point": -0.35, "spin–orbit": 0.0}}, {"ion pair": "e⁻ + BH2(iPr) → BH2⁻ + iPr⁺ + e⁻", "eV": {"ωB97M-V": 11.19, "PBE0-D3(BJ)": 11.0, "r²SCAN-D4": 10.75, "B2GP-PLYP-D3(BJ)": 11.25, "CCSD(T)": 11.33}, "agreement": "They agree on its sign, and span 0.58 eV (5% of ωB97M-V's).", "of_which_eV": {"zero-point": -0.3, "spin–orbit": 0.0}}]}], "notes": ["In ωB97M-V the lowest dissociative ionisation here is e⁻ + BH2(iPr) → BH(iPr)⁺ (rearranged) + H + 2 e⁻, at 10.96 eV. It's the lowest in the other methods too.", "Of the thresholds given, the lowest whose ion keeps its own bonds is e⁻ + BH2(iPr) → BH2 + iPr⁺ + 2 e⁻, at 11.46 eV.", "In ωB97M-V the lowest dissociative attachment here is e⁻ + BH2(iPr) → BH(iPr) + H⁻, at 3.72 eV. Another is lower in PBE0-D3(BJ) and r²SCAN-D4."]}, "structures": [{"species": "BH2(iPr)", "spin": "singlet", "in_ωB97X-D3(BJ)": {"parts": [{"part": "B", "count": 1, "Hirshfeld_charge_e": 0.17}, {"part": "H", "count": 2, "distances_Å": {"B–H": 1.203}, "Hirshfeld_charge_e": -0.07}, {"part": "iPr", "count": 1, "distances_Å": {"B–C": 1.558}, "Hirshfeld_charge_e": -0.03}], "angles_degrees": {"C–B–H": [121], "H–B–H": [118]}, "zero_point_energy_eV": 3.097, "atoms_Å": "B 0.000 0.000 0.000; H -0.487 -1.039 0.361; H 0.383 0.775 0.836; C 1.063 1.443 -1.910; C 0.029 0.382 -1.511; C -0.012 -0.794 -2.495; H 0.893 1.810 -2.935; H 2.082 1.023 -1.878; H 1.040 2.307 -1.228; H -0.979 0.873 -1.536; H 0.950 -1.334 -2.495; H -0.194 -0.453 -3.528; H -0.798 -1.518 -2.230"}}, {"species": "BH2(iPr)⁺", "spin": "doublet", "⟨S²⟩_in_ωB97M-V": 0.75, "starts_relaxed": {"by the learned potential": 22, "by DFT": 2}, "in_ωB97X-D3(BJ)": {"parts": [{"part": "B", "count": 1, "Hirshfeld_charge_e": 0.21, "Hirshfeld_spin": 0.22}, {"part": "H", "count": 2, "distances_Å": {"B–H": 1.184}, "Hirshfeld_charge_e": -0.01, "Hirshfeld_spin": 0.01}, {"part": "iPr", "count": 1, "distances_Å": {"B–C": 1.769}, "Hirshfeld_charge_e": 0.8, "Hirshfeld_spin": 0.74}], "angles_degrees": {"C–B–H": [109, 112], "H–B–H": [132]}, "zero_point_energy_eV": 3.046, "atoms_Å": "B 0.000 0.000 0.000; H 0.573 -0.985 0.321; H -0.722 0.731 0.592; C 0.779 0.775 -1.477; C -0.505 -0.044 -1.695; C -0.464 -1.369 -2.339; H 0.603 1.813 -1.797; H 1.640 0.287 -1.950; H 1.139 0.940 -0.392; H -1.429 0.539 -1.780; H 0.462 -1.926 -2.147; H -0.567 -1.212 -3.437; H -1.348 -1.970 -2.061"}}], "notes_on_the_results": {"doubts": ["The methods disagree on the spin of BH(iPr)⁻: the triplet is lower in PBE0-D3(BJ) and r²SCAN-D4, by up to 0.10 eV. The relaxed BH(iPr)⁻ is taken as the singlet in every method.", "The singlet of BH2⁻ lies too close to its triplet to be sure of its spin."]}, "run_times": ["ωB97X-D3(BJ) relaxations of a neutral species, with its vibrations, and its single points in four functionals and with spin–orbit coupling, and its ions at that structure, its Hartree–Fock orbitals and its dipole in small fields, in PySCF, 5 runs (1 to 13 atoms): 6 to 943 s each on 4 vCPUs (AMD EPYC, Intel Xeon).", "CCSD(T) in a quadruple-zeta basis, in PySCF, 5 runs (12 to 13 atoms): 49 to 301 s each on 8 vCPUs (AMD EPYC, Intel Xeon).", "search over the ions' shapes, conformers and spins, with the learned potential OrbMol-v2, 4 runs (3 to 13 atoms): 17 to 72 s each on 4 vCPUs (AMD EPYC, Intel Xeon).", "ωB97X-D3(BJ) relaxations of a cation, with its vibrations, and its single points in four functionals and with spin–orbit coupling, in PySCF, 5 runs (1 to 13 atoms): 4 to 554 s each on 4 vCPUs (AMD EPYC, Intel Xeon).", "ωB97X-D3(BJ) relaxations of an anion, in PySCF (13 atoms): 86 s on 4 vCPUs (AMD EPYC).", "ωB97X-D3(BJ) relaxations of a cation, with a single point in ωB97M-V, in PySCF (13 atoms): 62 s on 4 vCPUs (Intel Xeon).", "search over shapes, conformers and spins, with the learned potential OrbMol-v2 (12 atoms): 24 s on 4 vCPUs (AMD EPYC).", "ωB97X-D3(BJ) relaxations of an anion, with its vibrations, and its single points in four functionals and with spin–orbit coupling, in PySCF, 4 runs (1 to 12 atoms): 4 to 1,194 s each on 4 vCPUs (AMD EPYC).", "CCSD(T) in a quadruple-zeta basis, in PySCF, 9 runs (1 to 10 atoms): 4 to 134 s each on 4 vCPUs (AMD EPYC)."]}